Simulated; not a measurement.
{"property": "migration barrier, by several methods", "host": "ZnTe", "host_structure": "zinc-blende", "defect": "interstitial Ge", "charge": 0, "unpaired_electrons": 0, "definition": "The highest point of the lowest path that was found on which the guest can travel without end in at least one direction, counted from the defect's lowest form (a form is a relaxed local minimum), at a fixed charge and spin. As for diffusion in equilibrium, the path needn't pass through that form, though a guest that starts there has to get out of it first. The guest may take a host atom's site while that atom stays beside it (within 3.3 Å for the lowest form, unless the path has a lower one, and about 4.7 Å on the way, or 0.3 Å more in the larger cell). It leaves out the energy to form the defect, and any trapping at others. That path is r²SCAN's, for travel in all three dimensions. A rough first look in r²SCAN tried the charges +4, +2 and 0. This one was taken as the lowest of those over part of the gap. It needn't be the stable one at a given Fermi level.", "in_every_method": "The structures are r²SCAN's, in fixed supercells on the host's r²SCAN lattice, and the other methods' values are at those. A method shares the doubts of those that it builds on. There is no zero-point, thermal or spin–orbit term, and the two functionals have no added dispersion term. The values are for supercells with no spin polarisation, and a state with opposite moments on two parts of the defect can be lower.", "check_against_measurements": "Only the two functionals were set against measurements of anything like this defect. The search can miss a lower form or path, which no later method would mend, and a measured barrier can include trapping or be along a harder direction.", "methods": [{"method": "r²SCAN", "program": "dft", "how": "Plane-wave PAW DFT, on the host's r²SCAN lattice, with the supercell fixed and all atoms free. Forms were relaxed from many starts and joined by climbing-image elastic bands, in r²SCAN at 420 eV, in 64 sites with 2×2×2 k-points. The search then went on from its low forms and hops in 128 sites with one mean-value k-point. In all it took 96 relaxations and 79 bands in r²SCAN. r²SCAN's barrier is from single points on the deciding structures, at 520 eV with 2×2×2 k-points. Those runs were made earlier, and aren't among the times below.", "known_error": "It missed 10 loosely measured barriers of interstitials, most in nitrides, by 0.43 eV on average (at worst 1.15 too low).", "doubts": ["Some of these results are doubtful; see the notes after them."], "barrier_eV": 0.45, "notes_on_the_results": {"doubts": ["The lowest form's or the saddle's largest moves, in the smaller cell and then in HSE06, add up to over 0.8 Å, so HSE06's value is less sure. That was in the earlier runs, in which HSE06 also relaxed the structures."]}}, {"method": "HSE06", "program": "dft", "how": "r²SCAN's value, plus the change from r²SCAN to HSE06 in self-consistent single points, in 64 sites at 520 eV with 2×2×2 k-points.", "known_error": "With its own structures it did about as well as r²SCAN on those.", "barrier_eV": 0.44}, {"method": "RPA+ on r²SCAN's orbitals", "program": "dft", "how": "r²SCAN's value, plus the change from r²SCAN to exact exchange with random-phase correlation and a local short-range correction, evaluated once on r²SCAN's orbitals. That is for the whole cell of 64 sites at 500 eV, without the cores' correlation, at the one k-point (½, ½, 0).", "known_error": "It wasn't checked on this sort of defect, and was no nearer than r²SCAN to other guests' measured barriers. Another k-point moved its change by up to 0.24 eV in a test with a small gap, and by 0.03 or less in four others.", "barrier_eV": 0.45, "each_run_with_its_scf": ["48.6 minutes on 32 vCPUs, with 30 GiB", "66.4 minutes on 32 vCPUs, with 30 GiB"]}, {"method": "RPA+ on HSE06's orbitals", "program": "dft", "how": "HSE06's value, plus the change from HSE06 to exact exchange with random-phase correlation and a local short-range correction, evaluated once on HSE06's orbitals. That is for the whole cell of 64 sites at 500 eV, without the cores' correlation, at the one k-point (½, ½, 0).", "known_error": "It wasn't checked on this sort of defect, and was no nearer than r²SCAN to other guests' measured barriers. Other k-points moved its change by up to 0.05 eV in five hops in Si and Ge.", "barrier_eV": 0.46, "each_run_with_its_scf": ["106.0 minutes on 32 vCPUs, with 39 GiB", "52.8 minutes on 32 vCPUs, with 39 GiB"]}, {"method": "CCSD(T) embedded in RPA+", "program": "dft", "how": "The value in RPA+ on HSE06's orbitals, plus the change when coupled cluster with singles, doubles and perturbative triples replaces it for 60 electrons on and around 1 Ge, 1 Zn and 2 Te, in the same cell and at the same k-point. It keeps about 8 to 11 virtual natural orbitals for each occupied one, with an MP2 correction for more. The rest of the crystal stays in RPA+.", "known_error": "It wasn't checked on this sort of defect, and was no nearer than r²SCAN to other guests' measured barriers. A larger region or more virtual orbitals moved it by up to 0.03 eV in five simple closed-shell hops.", "barrier_eV": 0.46, "each_run_with_its_scf_and_rpa": ["129.0 minutes on 60 vCPUs, with 52 GiB", "114.2 minutes on 60 vCPUs, with 53 GiB"]}], "warnings_in_those_runs": {"correlation_precision": "With these settings, the correlated method runs partly below double precision."}, "structures": {"about": "r²SCAN's places in the smaller cell, in Å, of the atoms near the change, at the minimum and then at the saddle, where like atoms are paired by nearness. The saddle needn't lie beside the minimum, so the arrows needn't show a single hop, and an atom's periodic image may be nearer to the guest than the place that is shown. A star marks CCSD(T)'s region.", "unit_cell_ang": [[6.114, 0.0, 0.0], [0.0, 6.114, 0.0], [0.0, 0.0, 6.114]], "supercell_ang": [[0.0, 0.0, 12.228], [12.228, 0.0, 0.0], [0.0, 12.228, 0.0]], "atoms": ["Ge* 0.00 0.00 0.00 → -1.08 0.52 -0.80", "Zn* 1.97 0.85 -0.85 → 1.25 0.58 -0.52", "Te* 2.84 2.52 -2.52 → 2.50 2.25 -2.26", "Te* 3.11 -0.87 0.88 → 2.85 -0.82 0.86", "Te -0.73 -0.80 -2.54 → -0.80 -1.05 -2.96", "Te -0.72 2.54 0.81 → -0.55 2.78 0.89", "Zn -2.11 -2.29 -0.85 → -2.06 -2.33 -0.95", "Te -3.57 -0.70 0.71 → -3.46 -0.68 0.69", "Zn 1.05 -2.06 2.07 → 1.08 -2.22 2.24", "Zn -2.11 0.86 2.29 → -1.97 1.00 2.26"]}, "run_times": ["r²SCAN single point, in the DFT code, 2 runs (65 atoms): 31 to 43 s each on 16 vCPUs (AMD EPYC).", "HSE06 single point, in the DFT code, 2 runs (65 atoms): 191 to 196 s each on 16 vCPUs (AMD EPYC).", "RPA+ single point on r²SCAN's orbitals, in the DFT code, 2 runs (65 atoms): 2,920 to 3,986 s each on 32 vCPUs (AMD EPYC, Intel Xeon).", "RPA+ single point on HSE06's orbitals, in the DFT code, 2 runs (65 atoms): 3,168 to 6,362 s each on 32 vCPUs (AMD EPYC, Intel Xeon).", "CCSD(T) within RPA+ single point on HSE06's orbitals, in the DFT code, with no result, 2 runs (65 atoms): 5,106 to 8,772 s each on 32 vCPUs (AMD EPYC, Intel Xeon).", "CCSD(T) within RPA+ single point on HSE06's orbitals, in the DFT code, 2 runs (65 atoms): 6,855 to 7,740 s each on 60 vCPUs (Intel Xeon)."]}